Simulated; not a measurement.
{"material": "amorphous SiO₂/largely crystalline HfO₂ with an oxide layer of 50% In and 50% Sr", "family": "dipole layers between amorphous silica and largely crystalline hafnia", "design": {"dopant": "Sr", "codopant": "In", "share": 50}, "added_cations_1e14_per_cm2": {"In": 3.63, "Sr": 3.63}, "method": "Learned potentials made this structure. NEP89 quenched the two films, and PET-MAD relaxed them, and then, with every mass set to 25 u, melted the middle of the stack at 5000 K, held it at 3200 K for 4.5 ps, cooled it to 1400 K in 9 ps and then to 100 K, and relaxed it. r²SCAN at 500 eV (PAW, Γ point, dipole correction) then relaxed it for up to 12 steps, towards 0.12 eV/Å. Atoms tagged 0 stayed where the potentials put them, and those tagged 2 moved as one body. The undoped stacks' and crystalline oxides' values were calculated beforehand in the DFT code, with the same PAW files. A threshold shift is the vacuum step of a blank, which is the same stack with a layer of HfO₂, less this stack's.", "check_against_measurements": "This method missed its check: for six elements, differences between mean shifts were 0.32 V off, where 0.25 was allowed and predicting no change gives 0.44. That supports a large change's direction, and not its size. The other quantities are unchecked. No measured shift was compared for In. Measured with Sr alone, in other stacks: the most negative of five caps of unknown dose (Kirsch et al., Applied Physics Letters, 2008), whose shifts were 0.25 to 0.6 V in size (Sivasubramani et al., VLSI Symposium 2007).", "limits": "There is no silicon channel, gate metal or fixed charge, and the layer was put at the interface by hand. The potentials have no explicit long-range electrostatics. PET-MAD's energies favour large dipoles more than r²SCAN's do, so it probably exaggerates differences between layers. The slab's free faces can set its gap. The melt's height is fixed by an assumed volume for each oxide, which the added thickness mostly repeats.", "note": "This is one small glass. Its step scatters from glass to glass by 0.6 to 1.2 V, depending on the layer, so only the mean of many is a prediction. A state's shares are as the DFT code divides it among the atoms, and another division would give other shares.", "zero_of_the_shifts": "The blank only adds HfO₂ to HfO₂, which should shift nothing, yet its vacuum step lies 0.26 ± 0.05 V from that of the stack with no layer, for an unknown cause. So the zero of these shifts is unsure by about that much, and those from the blank were mostly more negative than the measured ones.", "threshold_shift_of_all_cells_V": {"mean": -0.814, "standard_error": 0.07, "cells": 127, "mean_from_the_stack_with_no_layer": -0.549}, "r2SCAN": {"vacuum_step_hafnia_less_silica_eV": -1.075, "slab_gap_eV": 3.421, "highest_filled_state_shares": {"O": 0.96, "Si": 0.01, "Hf": 0.02, "Sr": 0.01, "In": 0.01}, "lowest_empty_state_shares": {"O": 0.58, "Si": 0.04, "Hf": 0.03, "Sr": 0.03, "In": 0.32}, "threshold_shift_V": -0.353, "largest_force_left_eV_per_angstrom": 0.076, "dopants": {"In": {"effective_coordination_number": 4.34, "oxygen_bond_angstrom": 2.101, "share_of_its_oxygens_on_Si": 0.5, "share_of_its_oxygens_on_Hf": 0.43}, "Sr": {"effective_coordination_number": 5.02, "oxygen_bond_angstrom": 2.469, "share_of_its_oxygens_on_Si": 0.33, "share_of_its_oxygens_on_Hf": 0.67}}, "Si_O_Si_bridges": 42, "oxygens_on_one_Si": 12, "O_O_bonds": 0}, "structure_from_the_learned_potentials": {"cell_angstrom": [10.5, 10.5, 29.0], "elements": "O Si Si Si O O O Si O O O Si Si O Si O Si Si Si O Si O O Si O O O Si Si O O O O O Si O O Si O O Si O O O O Si O O Si O O O O Si O Si O O O Si Si O O Si O O O O O O O O O O O O O O O Hf O O O Hf O O O Hf O O Hf O Hf O O O O Hf O O O Hf O O Hf O O Hf Hf Hf O O O Hf O Hf O O O O O Hf Hf Hf Hf O O O Hf Hf O O Hf O O O Hf Hf Hf O Hf O O O O O O Sr O In In In O In O Sr O Sr Sr O O O", "tags": "001111000001101110010001101001100011101001111100110101001111100011011110122121111112121212212111211222211221211221212212121221111222122211212221111111111111111111", "positions_angstrom": [[3.377, 3.662, 5.849], [4.443, 4.417, 6.833], [7.423, 6.906, 8.765], [7.552, 1.917, 14.033], [7.436, 7.23, 12.961], [1.332, 6.271, 11.747], [4.053, 10.207, 8.297], [3.452, 9.07, 7.295], [10.32, 10.194, 5.662], [0.429, 7.787, 6.946], [9.6, 4.135, 7.16], [3.409, 8.85, 11.936], [5.056, 10.316, 9.585], [0.727, 4.237, 5.205], [6.369, 2.394, 11.078], [5.511, 1.192, 10.344], [0.703, 7.692, 11.258], [1.226, 7.245, 8.294], [0.24, 4.218, 8.279], [3.22, 4.863, 13.019], [5.361, 7.169, 6.777], [0.87, 9.965, 8.117], [9.397, 2.346, 5.172], [9.098, 7.137, 16.305], [0.875, 1.122, 9.988], [4.699, 8.564, 6.39], [0.014, 2.757, 11.778], [9.644, 3.925, 5.573], [10.428, 0.563, 8.792], [1.762, 8.855, 11.755], [9.05, 0.105, 9.471], [4.219, 6.012, 6.71], [7.773, 5.666, 7.805], [6.551, 6.678, 5.785], [1.396, 2.089, 11.177], [5.277, 3.596, 10.79], [10.063, 3.842, 9.638], [0.819, 9.331, 6.617], [6.686, 2.02, 12.626], [2.749, 7.837, 8.132], [1.814, 3.294, 6.052], [8.378, 8.223, 8.594], [6.388, 2.34, 15.128], [3.817, 9.597, 13.283], [8.999, 4.869, 11.871], [2.894, 5.879, 11.812], [6.019, 4.172, 6.44], [0.948, 5.666, 8.39], [7.904, 9.502, 9.488], [6.477, 9.93, 8.913], [9.992, 1.498, 7.539], [8.378, 8.537, 16.21], [1.41, 1.772, 5.641], [3.879, 3.889, 9.962], [2.364, 9.515, 6.166], [7.235, 5.285, 6.295], [3.764, 7.243, 12.127], [2.607, 2.97, 10.462], [0.613, 7.818, 9.671], [9.283, 3.566, 11.025], [8.081, 7.584, 11.544], [4.112, 3.984, 8.357], [5.928, 7.349, 8.305], [10.37, 1.303, 5.958], [7.566, 6.575, 10.347], [2.068, 1.584, 12.589], [1.483, 3.366, 7.65], [9.96, 6.903, 17.765], [4.308, 9.381, 10.695], [9.702, 7.704, 11.831], [3.442, 5.391, 10.389], [8.346, 4.826, 5.179], [10.013, 6.668, 15.035], [3.29, 5.284, 22.011], [10.289, 0.033, 22.008], [8.549, 1.248, 20.109], [6.788, 7.811, 21.821], [6.543, 1.866, 17.801], [1.551, 1.664, 20.09], [3.297, 7.87, 19.698], [4.902, 6.594, 20.228], [2.946, 9.513, 18.746], [8.267, 3.71, 19.766], [10.29, 3.81, 23.397], [3.314, 1.578, 17.812], [8.538, 2.516, 23.768], [5.456, 8.671, 18.718], [1.539, 1.146, 22.29], [8.299, 8.903, 19.412], [5.038, 7.768, 23.776], [3.29, 3.808, 23.393], [3.025, 4.243, 18.734], [5.041, 1.145, 22.291], [10.497, 1.595, 17.865], [1.49, 7.066, 20.034], [0.26, 9.49, 18.439], [3.288, 2.557, 21.807], [4.37, 8.764, 16.967], [2.626, 9.516, 16.2], [1.543, 4.956, 23.827], [3.289, 0.03, 22.005], [8.539, 6.402, 22.308], [1.538, 2.516, 23.761], [5.017, 1.266, 20.216], [4.808, 5.223, 18.469], [8.54, 10.212, 23.824], [10.29, 5.286, 22.015], [6.758, 2.33, 19.712], [10.288, 9.065, 23.403], [3.43, 2.512, 19.649], [5.362, 10.376, 16.249], [5.039, 2.515, 23.763], [10.282, 2.561, 21.81], [6.8, 7.623, 19.693], [5.04, 4.955, 23.826], [10.127, 8.029, 19.59], [10.28, 7.812, 21.822], [8.537, 7.769, 23.783], [8.711, 6.501, 20.165], [6.788, 2.559, 21.808], [3.546, 6.859, 17.923], [8.539, 1.149, 22.293], [10.161, 2.555, 19.628], [5.042, 6.397, 22.304], [6.791, 3.808, 23.396], [6.756, 5.932, 18.588], [5.26, 4.194, 16.74], [3.633, 1.935, 14.927], [8.766, 5.146, 18.505], [3.289, 9.064, 23.4], [6.791, 5.284, 22.013], [1.54, 10.211, 23.821], [1.628, 0.199, 17.621], [5.038, 10.211, 23.822], [1.537, 7.769, 23.775], [8.541, 4.957, 23.828], [7.15, 4.053, 15.987], [4.932, 1.762, 16.513], [6.79, 9.063, 23.402], [5.268, 3.732, 19.71], [1.54, 6.398, 22.305], [6.79, 0.031, 22.008], [3.287, 7.809, 21.819], [5.144, 7.659, 15.616], [8.724, 3.046, 14.412], [7.646, 9.077, 11.045], [8.089, 5.863, 16.522], [6.738, 9.177, 14.451], [7.885, 2.793, 10.57], [8.865, 5.597, 13.716], [2.369, 3.231, 13.957], [10.225, 2.509, 15.889], [7.009, 4.92, 14.269], [2.527, 0.191, 14.423], [0.106, 4.36, 18.904], [1.534, 5.472, 17.274], [8.752, 3.524, 17.098], [8.407, 0.002, 17.609], [5.176, 6.159, 13.885], [8.14, 0.507, 14.402], [0.95, 0.821, 15.626], [1.111, 3.956, 15.355]]}, "structure_after_r2SCAN": {"cell_angstrom": [10.5, 10.5, 29.0], "elements": "O Si Si Si O O O Si O O O Si Si O Si O Si Si Si O Si O O Si O O O Si Si O O O O O Si O O Si O O Si O O O O Si O O Si O O O O Si O Si O O O Si Si O O Si O O O O O O O O O O O O O O O Hf O O O Hf O O O Hf O O Hf O Hf O O O O Hf O O O Hf O O Hf O O Hf Hf Hf O O O Hf O Hf O O O O O Hf Hf Hf Hf O O O Hf Hf O O Hf O O O Hf Hf Hf O Hf O O O O O O Sr O In In In O In O Sr O Sr Sr O O O", "tags": "001111000001101110010001101001100011101001111100110101001111100011011110122121111112121212212111211222211221211221212212121221111222122211212221111111111111111111", "positions_angstrom": [[3.377, 3.662, 5.849], [4.443, 4.417, 6.833], [7.419, 6.903, 8.771], [7.417, 1.842, 13.99], [7.379, 7.193, 12.96], [1.236, 6.305, 11.716], [4.053, 10.207, 8.297], [3.452, 9.07, 7.295], [10.32, 10.194, 5.662], [0.429, 7.787, 6.946], [9.6, 4.135, 7.16], [3.352, 8.869, 11.913], [5.042, 10.339, 9.583], [0.727, 4.237, 5.205], [6.307, 2.427, 11.054], [5.454, 1.256, 10.272], [0.642, 7.739, 11.235], [1.226, 7.245, 8.294], [0.24, 4.218, 8.279], [3.072, 4.866, 12.991], [5.361, 7.169, 6.777], [0.87, 9.965, 8.117], [9.397, 2.346, 5.172], [8.883, 7.033, 16.277], [0.871, 1.116, 9.978], [4.699, 8.564, 6.39], [-0.026, 2.744, 11.758], [9.644, 3.925, 5.573], [10.428, 0.563, 8.792], [1.707, 8.901, 11.716], [9.055, 0.092, 9.481], [4.219, 6.012, 6.71], [7.773, 5.666, 7.805], [6.551, 6.678, 5.785], [1.364, 2.081, 11.17], [5.224, 3.642, 10.799], [10.036, 3.835, 9.623], [0.819, 9.331, 6.617], [6.563, 1.988, 12.588], [2.749, 7.837, 8.132], [1.814, 3.294, 6.052], [8.361, 8.228, 8.603], [6.249, 2.186, 15.109], [3.747, 9.571, 13.289], [9.009, 4.884, 11.858], [2.782, 5.886, 11.775], [6.019, 4.172, 6.44], [0.948, 5.666, 8.39], [7.89, 9.505, 9.502], [6.471, 9.958, 8.928], [9.992, 1.498, 7.539], [8.188, 8.445, 16.165], [1.41, 1.772, 5.641], [3.83, 3.898, 9.955], [2.364, 9.515, 6.166], [7.235, 5.285, 6.295], [3.669, 7.251, 12.051], [2.578, 2.959, 10.457], [0.576, 7.83, 9.645], [9.252, 3.572, 11.013], [8.043, 7.584, 11.559], [4.112, 3.984, 8.357], [5.928, 7.349, 8.305], [10.37, 1.303, 5.958], [7.551, 6.571, 10.351], [2.005, 1.543, 12.571], [1.483, 3.366, 7.65], [9.704, 6.784, 17.747], [4.294, 9.427, 10.712], [9.652, 7.784, 11.815], [3.34, 5.388, 10.358], [8.346, 4.826, 5.179], [9.843, 6.546, 15.049], [3.012, 5.136, 21.966], [10.011, -0.116, 21.963], [8.287, 1.102, 20.062], [6.511, 7.663, 21.776], [6.332, 1.708, 17.776], [1.283, 1.517, 20.036], [3.027, 7.712, 19.643], [4.633, 6.434, 20.172], [2.701, 9.352, 18.685], [7.996, 3.564, 19.698], [10.012, 3.662, 23.352], [3.091, 1.424, 17.774], [8.26, 2.368, 23.723], [5.214, 8.512, 18.662], [1.262, 0.998, 22.246], [8.033, 8.744, 19.39], [4.761, 7.62, 23.731], [3.012, 3.66, 23.349], [2.764, 4.088, 18.66], [4.763, 0.997, 22.246], [10.25, 1.463, 17.811], [1.225, 6.916, 19.981], [0.016, 9.359, 18.418], [3.01, 2.409, 21.762], [4.143, 8.627, 16.91], [2.396, 9.396, 16.138], [1.266, 4.808, 23.783], [3.012, -0.118, 21.96], [8.262, 6.254, 22.263], [1.261, 2.368, 23.716], [4.744, 1.118, 20.172], [4.544, 5.063, 18.419], [8.262, 10.064, 23.78], [10.012, 5.138, 21.97], [6.49, 2.181, 19.679], [10.011, 8.917, 23.358], [3.165, 2.366, 19.606], [5.137, 10.25, 16.214], [4.762, 2.366, 23.718], [10.004, 2.413, 21.765], [6.536, 7.455, 19.648], [4.762, 4.807, 23.781], [9.863, 7.899, 19.564], [10.003, 7.664, 21.777], [8.259, 7.621, 23.738], [8.44, 6.35, 20.121], [6.51, 2.411, 21.763], [3.299, 6.714, 17.855], [8.261, 1.001, 22.248], [9.896, 2.414, 19.589], [4.764, 6.249, 22.259], [6.513, 3.66, 23.351], [6.494, 5.774, 18.519], [5.039, 4.013, 16.71], [3.462, 1.883, 14.909], [8.51, 5.009, 18.462], [3.012, 8.916, 23.355], [6.514, 5.136, 21.968], [1.263, 10.063, 23.777], [1.4, 0.061, 17.575], [4.761, 10.063, 23.778], [1.259, 7.621, 23.73], [8.264, 4.809, 23.784], [6.914, 3.963, 15.924], [4.733, 1.642, 16.494], [6.512, 8.915, 23.357], [4.995, 3.578, 19.659], [1.262, 6.25, 22.26], [6.513, -0.117, 21.963], [3.01, 7.661, 21.774], [4.953, 7.546, 15.562], [8.568, 2.994, 14.348], [7.584, 9.068, 11.047], [7.844, 5.778, 16.451], [6.567, 9.141, 14.44], [7.835, 2.822, 10.581], [8.697, 5.452, 13.741], [2.235, 3.207, 13.937], [10.021, 2.396, 15.838], [6.8, 4.786, 14.177], [2.368, 0.126, 14.389], [-0.158, 4.22, 18.875], [1.267, 5.36, 17.241], [8.516, 3.422, 17.018], [8.173, -0.13, 17.629], [5.078, 6.155, 13.759], [8.039, 0.434, 14.306], [0.78, 0.743, 15.589], [0.906, 3.862, 15.301]]}, "run_times": ["melt and quench of 2 cells with the learned potential PET-MAD, 64 runs (162 atoms): 3,182 to 5,678 s each on 4 vCPUs (AMD EPYC, Intel Xeon).", "r²SCAN relaxation, 128 runs (162 atoms): 132 to 921 s each on 16 vCPUs (AMD EPYC, Intel Xeon).", "HSE06 single point, 4 runs (162 atoms): 503 to 770 s each on 16 vCPUs (AMD EPYC)."]}